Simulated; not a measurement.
{"formula": "MgNiGa4O8", "space_group": "R3m", "property": "electronic permittivity and Born charges", "method": {"name": "HSE06 perturbation theory, with the ions held, on the structure from r²SCAN+U (U = 2.4 eV on Ni), in its magnetic order", "program": "dft", "known_error": "In our tests of HSE06 on 15 magnetic insulators, beside four in which it gave no value or didn't finish, the electronic permittivity was typically 6% from the measured one, and no crystal's mean error was much over 10%, except in two compounds of Eu, whose values were 20 and 51% too high."}, "notes": ["The indices and the reflectance, at normal incidence, hold well below the gap and above the vibrations, and the polarisability is by Clausius and Mossotti's relation. A single permittivity is a mean over directions, and the single index and the reflectance follow from the mean electronic permittivity. The principal indices are listed lowest first, and the birefringence is their spread.", "Tensors have x along a and y in the plane of a and b, and a Born tensor is that of the atom at its site's listed position, with a row for each direction of the field. An element's sites are numbered in the structure's order.", "The structure's stability wasn't tested in HSE06.", "The remaining notes are on the crystal's structure and ground state.", "In our tests on oxides of divalent Mn or Ni, the gap in r²SCAN with a U was mostly too narrow, by up to 1.8 eV.", "r²SCAN+U can choose the wrong magnetic order, or give one to a crystal that really has none."], "values": {"electronic_permittivity": 3.62, "refractive_index": 1.9, "principal_refractive_indices": [1.903, 1.904, 1.904], "birefringence": 0.001, "reflectance_below_the_gap": 0.097, "electronic_polarisability_Å3_per_formula_unit": 16.0, "electronic_permittivity_tensor": [[3.63, 0, 0], [0, 3.63, 0], [0, 0, 3.62]], "born_charges_e": [{"site": "Mg", "mean": 2.1, "tensor": [[2.09, 0, 0], [0, 2.09, 0], [0, 0, 2.12]]}, {"site": "Ni", "mean": 1.85, "tensor": [[1.66, 0, 0], [0, 1.66, 0], [0, 0, 2.24]]}, {"site": "Ga1", "mean": 3.1, "tensor": [[3.07, 0, 0], [0, 3.07, 0], [0, 0, 3.17]]}, {"site": "Ga2", "mean": 3.13, "tensor": [[3.39, -0.25, -0.2], [-0.25, 3.1, 0.12], [-0.19, 0.11, 2.89]]}, {"site": "O1", "mean": -2.02, "tensor": [[-2.01, 0, 0], [0, -2.01, 0], [0, 0, -2.04]]}, {"site": "O2", "mean": -2.25, "tensor": [[-2.02, 0, 0], [0, -2.02, 0], [0, 0, -2.71]]}, {"site": "O3", "mean": -2.13, "tensor": [[-2.34, 0.2, 0.25], [0.2, -2.11, -0.14], [0.21, -0.12, -1.95]]}, {"site": "O4", "mean": -1.92, "tensor": [[-1.95, 0, 0.01], [0, -1.95, -0.01], [0, 0, -1.87]]}]}, "structure": {"cell": {"a": 5.879, "c": 14.365}, "sites": [["Mg", "3a", 0, 0, 0], ["Ni", "3a", 0, 0, 0.3761], ["Ga", "3a", 0, 0, 0.7567], ["Ga", "9b", 0.1628, 0.8372, 0.2121], ["O", "3a", 0, 0, 0.136], ["O", "3a", 0, 0, 0.6229], ["O", "9b", 0.1585, 0.8415, 0.4672], ["O", "9b", 0.1788, 0.8212, 0.9533]], "relaxed_in": "r²SCAN+U (U = 2.4 eV on Ni)", "starting_structure": "a calculated one from the Alexandria database"}, "ground_state": {"method": "r²SCAN+U", "program": "dft", "energy_above_hull_meV_per_atom": 30, "magnetic_order": "antiferromagnetic"}, "run_times": {"this_property": ["HSE06 single point (28 atoms, 25 k-points, spin-polarised): 70 s on 16 vCPUs (Intel Xeon).", "HSE06 DFPT permittivity and Born charges with their ground state (28 atoms, 25 k-points, further k-points of its own for the field's response, spin-polarised): 3.2 min on 32 vCPUs (Intel Xeon).", "Together these used 2.0 vCPU-hours."]}}